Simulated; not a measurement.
{"formula": "Mg4Ni3Pd", "space_group": "R-3m", "property": "relaxed structure and formation energy", "method": {"name": "r²SCAN", "program": "dft", "known_error": "On magnetic metals in our tests, it missed measured formation enthalpies by 0.08 eV per atom and volumes by 2% on average. Its competing phases and elements may have used any of our builds. Put on one zero, their energies agreed within 0.13 meV per atom in nine of ten, but about one magnetic run in fifty ended in another state."}, "notes": ["A learned potential took the relaxation's first steps, and DFT finished it. No distortion of lower symmetry was looked for, except any that an order of spins or orbitals brings, so the crystal may be unstable against one.", "The hull is built from a list of measured and predicted phases of these elements, in the same method. Most of those were relaxed by a learned potential and then loosely by DFT, which in a few left the potential's cell as it was.", "In our tests the cohesive energies of 22 transition metals missed by 0.4 eV per atom on average, and a compound carries its elements' errors in proportion.", "The states at the Fermi level are averaged over about 0.1 eV.", "A label such as Mg1 counts that element's sites, in the structure's order.", "The formation energy is relative to hcp Mg, ferromagnetic fcc Ni and fcc Pd (ferromagnetic in r²SCAN, unlike the real metal; the moments lower that metal by about 10 meV per Pd atom).", "Our list of phases has no other structure of this formula, so none was compared."], "caution": "Some of these results are doubtful; see the notes after them.", "values": {"formation_energy_eV_per_atom": -0.235, "energy_above_hull_meV_per_atom": 64, "cohesive_energy_eV_per_atom": 3.35, "band_gap_eV": 0.0, "states_at_fermi_level_per_eV_per_atom": 0.31, "unenhanced_sommerfeld_coefficient_mJ_per_K2_per_mol_of_atoms": 0.74, "density_g_per_cm3": 5.53, "volume_Å3_per_atom": 14.25, "magnetic_order": "ferromagnetic", "kind_of_order_is_decided_in_this_method": true, "net_moment_μB_per_formula_unit": 0.69, "dimensions_of_bonding": 3, "is_polar": false, "nearest_neighbours_Å": {"Mg–Ni": 2.6, "Mg–Pd": 2.66}, "neighbours": {"Mg1": "5 Ni (1 at 2.61, 3 at 2.64 and 1 at 2.70 Å), 3 Pd at 2.66 Å and 6 Mg (3 at 3.05 and 3 at 3.10 Å)", "Mg2": "7 Ni (1 at 2.60, 3 at 2.63 and 3 at 2.65 Å), 1 Pd at 2.68 Å and 6 Mg (3 at 3.02 and 3 at 3.05 Å)", "Ni1": "8 Mg (2 at 2.61 and 6 at 2.63 Å) and 6 Ni at 3.05 Å", "Ni2": "8 Mg at 2.60 to 2.70 Å, 3 Ni at 3.05 Å and 3 Pd at 3.06 Å", "Pd": "8 Mg (6 at 2.66 and 2 at 2.68 Å) and 6 Ni at 3.06 Å"}, "lowest_mixture_of_other_formulas": [{"formula": "MgNi2", "space_group": "P6_3/mmc", "share_of_atoms": 0.562, "formation_energy_eV_per_atom": -0.167, "structure_is_from": "the Materials Project"}, {"formula": "Mg5Pd2", "space_group": "P6_3/mmc", "share_of_atoms": 0.438, "formation_energy_eV_per_atom": -0.468, "structure_is_from": "the Materials Project"}], "energy_above_that_mixture_meV_per_atom": 64}, "structure": {"cell": {"a": 4.319, "c": 21.179}, "sites": [["Mg", "6c", 0, 0, 0.1231], ["Mg", "6c", 0, 0, 0.3734], ["Ni", "3a", 0, 0, 0], ["Ni", "6c", 0, 0, 0.2507], ["Pd", "3b", 0, 0, 0.5]], "relaxed_in": "r²SCAN", "before_relaxation": {"source": "a calculated one from the Alexandria database", "space_group": "R-3m", "cell": {"a": 4.364, "c": 21.367}, "sites": [["Mg", "6c", 0, 0, 0.1231], ["Mg", "6c", 0, 0, 0.3733], ["Ni", "3a", 0, 0, 0], ["Ni", "6c", 0, 0, 0.2505], ["Pd", "3b", 0, 0, 0.5]]}}, "notes_on_the_results": {"notes": ["DFT often gives a metal weak moments that the real one lacks, so this one's may not be real."]}, "run_times": {"relaxation_and_ground_state": ["The learned potential PET-OMat, first guess at the structure, which DFT may not use (8 atoms): 9 s on 4 vCPUs (AMD EPYC).", "r²SCAN single point, 5 runs (8 atoms): from 9 s (108 k-points, spin-polarised) to 18 s (256 k-points, spin-polarised, light settings) on 4 vCPUs (AMD EPYC), summing to 63 s.", "r²SCAN single point, 5 runs (spin-polarised): from 9 s (16 atoms, 128 k-points, light settings) to 2.5 min (32 atoms, 64 k-points, light settings) on 16 vCPUs (AMD EPYC), summing to 3.6 min.", "r²SCAN relaxation, 3 runs (spin-polarised): from 12 s (8 atoms, 392 k-points, 5 steps) to 64 s (16 atoms, 432 k-points, 5 steps) on 16 vCPUs (AMD EPYC), summing to 91 s.", "r²SCAN single point, 3 runs (16 atoms, 128 k-points, spin-polarised, light settings): 35 to 45 s each on 4 vCPUs (AMD EPYC), summing to 2.1 min.", "r²SCAN single point, 2 runs (16 atoms, 128 k-points, spin-polarised, light settings): 27 to 32 s each on 16 vCPUs (AMD EPYC).", "r²SCAN single point with band energies (8 atoms, 864 k-points, bands at 213 k-points, spin-polarised): 15 s on 16 vCPUs (AMD EPYC).", "Together these used 1.9 vCPU-hours."]}}